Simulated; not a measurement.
{"formula": "La4CoC", "space_group": "P2/m", "property": "magnetic ground state among collinear orders", "method": {"name": "r²SCAN+rVV10", "program": "dft", "known_error": "On metals of V to Ni other than oxides and halides in our tests, it told rightly whether a magnet has a net moment or is an antiferromagnet in 82 of 96, made strong magnets' net moments 14% too large on average, and gave moments to 13 of 22 that have no magnetic order. Its competing phases and elements may have used any of our builds. Put on one zero, their energies agreed within 0.13 meV per atom in nine of ten, but about one magnetic run in fifty ended in another state."}, "notes": ["The moments are spins alone, and a site's is that within a sphere whose radius is about 0.4 of its atom's shortest bond.", "A label such as La1 counts that element's sites, in the structure's order.", "r²SCAN puts the magnetic metals Cr, Fe and Co too low in energy beside many of their compounds, so one that has been made can seem unstable, most of all where that element is among its competing phases.", "Plain r²SCAN's moments in the antiferromagnetic metals that we tested were about right where the measured ones are large, but 1 to 2 μB too high where those are about 2 μB or less. Plain r²SCAN also gives moments, small or large, to many metals that have no magnetic order."], "caution": "Some of these results are doubtful; see the notes after them.", "structure": {"cell": {"a": 6.838, "b": 3.874, "c": 6.701, "beta": 101.06}, "sites": [["La", "2m", 0.2098, 0, 0.3537], ["La", "2n", 0.2335, 0.5, 0.8322], ["Co", "1a", 0, 0, 0], ["C", "1f", 0, 0.5, 0.5]], "relaxed_in": "r²SCAN+rVV10", "starting_structure": "a calculated one from the Alexandria database"}, "values": {"magnetic_order": "antiferromagnetic", "kind_of_order_is_decided_in_this_method": true, "net_moment_μB_per_formula_unit": 0.0, "site_moments_μB": {"La1": [0.04, -0.04], "La2": [0.03, -0.03], "Co": [0.11, -0.11]}}, "ground_state": {"method": "r²SCAN+rVV10", "program": "dft", "energy_above_hull_meV_per_atom": 86}, "notes_on_the_results": {"notes": ["The crystal's strongest bonds, judged by their lengths, formed layers before its relaxation, and now form a three-dimensional network.", "Spins are parallel out to 3.87 Å, and opposed in all of the Co–Co pairs at 6.70 Å and in all at 6.84 Å. Each spin is spread over several atoms or lies between them. The spin density's absolute value adds up to 1.52 μB per formula unit, and the moments within atomic spheres, without their signs, to 0.25. The state that counts as parallel spins has a net moment of 0.03 μB per formula unit, though part of that state's own spin density is opposed, so that its absolute value adds up to 0.71. DFT often gives a metal weak moments that the real one lacks, so this one's may not be real.", "This is the lowest state found from ten collinear starts. With the two compared states relaxed and with the full k-points, this state lies 21 meV per Co below parallel spins. Most of the moment lies outside the spheres of the atoms that count as magnetic, so these energies aren't couplings between those atoms' spins."]}}